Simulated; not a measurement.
{"formula": "NbSeO5", "space_group": "P1", "property": "effective masses", "method": {"name": "r²SCAN+rVV10 without spin–orbit coupling or phonons, as the bare bands' conductivity masses, averaged over each edge's carriers at 300 K", "program": "The DFT code and BoltzTraP2 26.3.1"}, "notes": ["A carrier's mass is the harmonic mean over directions.", "The distance to the next band is the least at one k-point, among the states within 0.1 eV of the edge.", "Coordinates of k are in the reciprocal axes of the conventional cell.", "The remaining notes are on the crystal's structure and ground state.", "In a wide-gap oxide of Ti, V, Nb, Ta, Mo or W, the gap in r²SCAN+rVV10 is typically 0 to 15% below the measured edge of absorption, by our tests."], "caution": "Some of these results are doubtful; see the notes after them.", "structure": {"cell": {"a": 5.156, "b": 5.6, "c": 7.374, "alpha": 72.08, "beta": 69.9, "gamma": 84.29}, "sites": [["Nb", "1a", 0, 0, 0], ["Nb", "1a", 0.05, 0.9428, 0.5009], ["Se", "1a", 0.4379, 0.5808, 0.204], ["Se", "1a", 0.6074, 0.3734, 0.7203], ["O", "1a", -0.0115, 0.8737, 0.7832], ["O", "1a", 0.2018, 0.6299, 0.4163], ["O", "1a", 0.3163, 0.7763, 0.018], ["O", "1a", 0.2765, 0.2961, 0.8083], ["O", "1a", 0.3558, 0.1004, 0.4144], ["O", "1a", 0.6402, 0.674, 0.6306], ["O", "1a", 0.7037, 0.7552, 0.1838], ["O", "1a", 0.721, 0.2718, 0.9185], ["O", "1a", 0.7626, 0.239, 0.5423], ["O", "1a", 0.9804, 0.0767, 0.23]], "relaxed_in": "r²SCAN+rVV10", "starting_structure": "a calculated one from the Alexandria database"}, "values": {"electron_mass_mₑ": 3.1, "electron_masses_by_direction_mₑ": {"at 14° from [10−1]": 2.2, "at 9° from [111]": 2.6, "at 24° from [1−10]": 7.9}, "electron_density_of_states_mass_mₑ": 3.4, "effective_density_of_conduction_states_at_300_K_per_cm3": 1.6e+20, "conduction_bottom_at": "zone-boundary point k = (0.5, 0, 0)", "distance_to_the_next_conduction_band_eV": 0.27, "hole_mass_mₑ": 3.5, "hole_masses_by_direction_mₑ": {"at 14° from [111]": 1.6, "at 17° from the normal to the ab plane": 5.5, "at 2° from [1−10]": 13}, "hole_density_of_states_mass_mₑ": 6.3, "effective_density_of_valence_states_at_300_K_per_cm3": 4e+20, "valence_top_at": "near k = (0.36, −0.3, 0.47)", "distance_to_the_next_valence_band_eV": 0.2}, "ground_state": {"method": "r²SCAN+rVV10", "program": "dft", "energy_above_hull_meV_per_atom": 56, "magnetic_order": "none"}, "notes_on_the_results": {"on_the_method": {"known_error": "We have no test on bands as narrow as its electrons' and holes', whose masses depend strongly on the functional, and whose real carriers often hop as small polarons."}}, "run_times": {"this_property": ["r²SCAN+rVV10 single point with band energies, 5 runs (14 atoms, 48 k-points): from 12 s (bands at 141 k-points) to 27 s (bands at 320 k-points) on 16 vCPUs (AMD EPYC), summing to 1.7 min.", "r²SCAN+rVV10 single point with band energies (14 atoms, 48 k-points, bands at 1 k-point): 13 s on 4 vCPUs (AMD EPYC).", "BoltzTraP2, band interpolation and Boltzmann transport (14 atoms, 4 bands, 654 irreducible k-points): 9 s on 4 vCPUs (AMD EPYC).", "Together these used 29 vCPU-minutes."]}}